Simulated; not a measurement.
{"formula": "SrY2O4", "space_group": "Fd-3m", "property": "point defect", "of": {"defect": "Tb on Y's site"}, "method": {"name": "r²SCAN supercell at one k-point, searched from several starting structures in PBEsol, corrected for its size, and set against HSE06's band edges, with the 4f electrons of Tb held in the core, as many as Tb³⁺ has", "program": "VASP 6.6.1, with our DFT code for the band edges and the permittivity, and pydefect 0.10.1 for the correction", "known_error": "This sort of defect wasn't checked systematically, but donors' levels deeper than 0.1 eV were 0.4 eV from measured ones on average, and anion vacancies' 0.6 eV; any level at which the 4f shell of Tb gains or loses an electron is missing, and so is any charge that needs one; formation energies were 0.5 eV off for Schottky and Frenkel pairs, nearly all in halides, and a like calculation of neutral oxygen vacancies was 0.8 eV off."}, "notes": ["The 4f electrons of Tb are held in the core, so any band edge, level or trapping that they would bring is left out.", "O₂ is taken as no richer than at 1000 K and 1 bar, and all else is at 0 K.", "An electron that might trap itself beside it wasn't sought. Only the nearest neighbours are listed, so longer bonds may be left out. HSE06 often makes so wide a gap too narrow, by a few tenths of an eV or, in the widest, by over 2 eV, so levels may lie further from one edge or both than is given, and one just inside the true gap may be missed. The edges' error also passes into the formation energies of charged states, and of those with a shallow or localised carrier.", "The remaining notes are on the crystal's structure and ground state.", "The gap in r²SCAN is typically 20 to 30% too narrow, by our tests."], "caution": "Some of these results are doubtful; see the notes after them.", "structure": {"origin_choice": 2, "cell": {"a": 9.78}, "sites": [["Sr", "8a", 0.125, 0.125, 0.125], ["Y", "16d", 0.5, 0.5, 0.5], ["O", "32e", 0.2669, 0.2669, 0.2669]], "relaxed_in": "r²SCAN", "starting_structure": "a calculated one from the Open Quantum Materials Database"}, "values": {"host_band_gap_eV": 5.28, "stable_charges": [0], "transition_levels": [], "formation_energy_with_fermi_level_at_valence_band_top_eV": {"0": 0.08}, "formation_energy_with_fermi_level_in_mid_gap_eV": 0.08, "growth_for_these_energies": {"favours_the_defect": "most", "chemical_potentials_from_elements_at_0_K_eV": {"Tb": -8.05, "Y": -8.03}, "in_equilibrium_with": ["the phases into which the crystal would decompose, in its place", "solid SrO from the Materials Project", "solid Y₂O₃ from the Materials Project", "solid SrTb₂O₄ from the Materials Project"]}}, "ground_state": {"method": "r²SCAN", "program": "our DFT code", "energy_above_hull_meV_per_atom": 26, "magnetic_order": "none"}, "notes_on_the_results": {"notes": ["Charges from +2 to −2 were calculated, in a supercell of 56 atoms whose images lie 9.8 Å apart. There, at one mean-value k-point, away from Γ, VASP relaxed 15 defect structures with PBEsol, and then, with r²SCAN, the best at each charge that the defect held. A relaxation stops, often at its first step in the second functional, once it is predicted to gain under 4 meV more in the first or 8 meV in the second, and that gain is counted. One that runs out of steps may have up to 50 meV left. The size correction (after Kumagai and Oba) uses a static permittivity of 13.0.", "Aligned by the mean electrostatic potential, HSE06's valence-band top lies 0.72 eV below r²SCAN's, and its conduction-band bottom 0.19 eV above r²SCAN's, whose gap is 4.36 eV with the supercell's settings. Unless it is said below, a deep level stays put while those edges move, so its depth changes by that edge's shift.", "At a charge of 0, it has 6 O at 2.30 Å, where Y had 6 O at 2.29 Å. At a charge of +1 the defect has the localised hole. It is shared by two O, which close from 3.00 to 2.80 Å and hold 43% and 32% of its orbital.", "The competing phases have Tb only as trivalent, so a real phase with another valence could raise the defect's least cost. These energies put the crystal 16 meV per atom above its competing phases of other formulas, which is within the functional's error, so it is taken as level with them, which narrows the chemical potentials' range or fixes them.", "The following capture's numbers are only for information, and aren't settled, since the energy of one of its two charges isn't. At a charge of +1 the defect can capture an electron from the conduction-band bottom, which frees 4.86 eV. The atoms then move, by 2.5 amu^½ Å in mass-weighted distance, and give 0.90 eV to phonons, so the emission peaks at 3.97 eV. Of that relaxation, 0.38 eV is the correction for the cell's size, mostly for the ions' polarisation beyond it. The motion and its forces are only those within the cell. By the forces that set off that motion, the phonons' mean energy is 46 meV, and so the Huang–Rhys factor is 19. That makes the band 0.48 eV wide at half its height in the cold, and 0.57 eV at 300 K. The two states' parabolas cross 4.4 eV up, which is the classical barrier to capture without light. Any error in HSE06's gap passes into these energies.", "A hole traps itself beside it by 0.41 eV, and in the perfect crystal by 0.41 eV, so the defect hardly binds it, and the energy and levels at a charge of +1 aren't counted.", "These numbers aren't settled, and are only for information. With the Fermi level at the valence-band top, the formation energy came out at 0.49 eV at a charge of +2 and −0.34 eV at +1. A localised carrier's energy is from an orbital of the distorted cell without it, and moves with its band edge from r²SCAN to HSE06. Counted from the valence-band top, the runs put the level (+1/0) at 0.41 eV.", "The remaining notes are on the crystal's structure and ground state.", "The crystal lies 26 meV per atom above another structure of this formula, a measured one (COD 2002282) in space group Pnma."]}, "run_times": {"this_property": ["Our DFT code, r²SCAN single point (14 atoms, 4×4×4 k-mesh): 7 s on 4 vCPUs (AMD EPYC).", "Our DFT code, HSE06 single point with band energies (14 atoms, 3×3×3 k-mesh, bands at 1 k-point): 18 s on 16 vCPUs (AMD EPYC).", "Our DFT code, r²SCAN single point with band energies (14 atoms, 5×5×5 k-mesh, bands at 4 k-points): 9 s on 4 vCPUs (AMD EPYC).", "Our DFT code, r²SCAN DFPT Γ-point phonons, permittivity and Born charges with their ground state (14 atoms, 4×4×4 k-mesh, further k-points of its own for the field's response): 29 s on 16 vCPUs (AMD EPYC).", "pydefect, finite-size charge corrections, 17 runs: 2 to 3 s each on 4 vCPUs (Intel Xeon), summing to 36 s.", "Its runs, timed or not, include those on the perfect crystal, and any on an element, but not those behind its hull of competing phases."]}}